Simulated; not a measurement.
{"formula": "Dy2SiO4Se", "space_group": "Pbcm", "property": "relaxed structure and formation energy", "method": {"name": "r²SCAN", "program": "our DFT code", "known_error": "On compounds of trivalent lanthanides with 4f in the core in our tests, it missed measured volumes by 1.5% and five formation enthalpies by 0.1 eV per atom on average. Its competing phases and elements may have used one too. Put on one zero, their energies agreed within 0.13 meV per atom in nine of ten, but about one magnetic run in fifty ended in another state."}, "notes": ["A learned potential took the relaxation's first steps, and DFT finished it. No distortion of lower symmetry was looked for, except any that an order of spins or orbitals brings, so the crystal may be unstable against one.", "The hull is built from a list of measured and predicted phases of these elements, in the same method. Most of those were relaxed by a learned potential and then loosely by DFT, which in a few left the potential's cell as it was.", "A label such as Dy1 counts that element's sites, in the structure's order.", "Our list of phases has no other structure of this formula, so none was compared.", "Dy is calculated as trivalent, with its 4f electrons held in the core, so their moment and levels are left out. Its PAW file is pslibrary's, regenerated with an added f projector that was set by agreement with VASP.", "Holding 4f in the core leaves false steps in formation energy from one lanthanide to the next. In our tests against measurement, and relative to La₂O₃, the sesquioxides in plain r²SCAN are bound too weakly by 0.4 eV for each Pr, 0.25 for Nd and 0.1 for Sm, and too strongly by up to 0.1 for Tb to Er and 0.2 for Tm. Gd's and Lu's, with 4f in the valence, are 0.15 and 0.2 too weak on that scale. The steps are smaller in alloys. The energy above the hull mostly cancels these steps. A frozen 4f shell overstates the lanthanides' contraction. In our r²SCAN tests against measured cells, insulators' volumes were typically 2% too large with Pr or Nd and 1 to 2% too small with Dy to Tm, against 0.5% too large with Y, La or Lu.", "The gap in r²SCAN is usually too narrow, but the 4f levels that are left out, above all Pr's and Tb's, can really lie inside a wide gap, and make the real one narrower still."], "values": {"formation_energy_eV_per_atom": -3.326, "energy_above_hull_meV_per_atom": 0, "band_gap_eV": 3.19, "gap_is_direct": true, "least_direct_gap_eV": 3.19, "density_g_per_cm3": 7.37, "volume_Å3_per_atom": 13.97, "magnetic_order_without_4f_moments": "none", "dimensions_of_bonding": 3, "is_polar": false, "nearest_neighbours_Å": {"Si–O": 1.63, "Dy–O": 2.34, "Dy–Se": 2.87}, "neighbours": {"Dy1": "6 O (2 at 2.34, 2 at 2.38 and 2 at 2.41 Å), 2 Si at 2.97 and 3.03 Å and 2 Se at 3.03 Å [2 more Se at 3.74 Å]", "Dy2": "6 O (2 at 2.37, 2 at 2.40 and 2 at 2.52 Å), 3 Se (1 at 2.87, 1 at 2.97 and 1 at 3.50 Å) and 2 Si at 3.10 Å", "Si": "4 O (2 at 1.63 and 2 at 1.64 Å) [SiO₄ tetrahedron, angles 103 to 120°]", "O1": "1 Si at 1.63 Å and 3 Dy (1 at 2.34, 1 at 2.38 and 1 at 2.52 Å)", "O2": "1 Si at 1.64 Å and 3 Dy (1 at 2.37, 1 at 2.40 and 1 at 2.41 Å)", "Se": "5 Dy (4 at 2.87 to 3.03 and 1 at 3.50 Å)"}, "shortest_distances_of_other_pairs_Å": {"Dy–Dy": 3.66, "Si–Si": 3.72}, "lowest_mixture_of_other_formulas": [{"formula": "Dy2Si2O7", "space_group": "C2/m", "share_of_atoms": 0.688, "formation_energy_eV_per_atom": -3.522, "structure_is_by_analogy": true}, {"formula": "Dy2Se3", "space_group": "Fddd", "share_of_atoms": 0.156, "formation_energy_eV_per_atom": -2.2, "structure_is_by_analogy": true}, {"formula": "Dy2O2Se", "space_group": "P-3m1", "share_of_atoms": 0.156, "formation_energy_eV_per_atom": -3.463, "structure_is_from": "the Materials Project"}], "energy_above_that_mixture_meV_per_atom": -20}, "measured": ["Measured: density 7.25 g/cm³ (orthorhombic, calculated from lattice parameters, X-ray)."], "structure": {"cell": {"a": 5.998, "b": 6.927, "c": 10.76}, "sites": [["Dy", "4c", 0.1079, 0.25, 0], ["Dy", "4d", 0.3687, 0.5292, 0.25], ["Si", "4c", 0.6124, 0.25, 0], ["O", "8e", 0.2245, 0.5691, 0.032], ["O", "8e", 0.4458, 0.2398, 0.6204], ["Se", "4d", 0.076, 0.8752, 0.25]], "relaxed_in": "r²SCAN", "before_relaxation": {"source": "a calculated one from the Materials Project", "space_group": "Pbcm", "cell": {"a": 6.065, "b": 6.984, "c": 10.854}, "sites": [["Dy", "4c", 0.1096, 0.25, 0], ["Dy", "4d", 0.3662, 0.5287, 0.25], ["Si", "4c", 0.6148, 0.25, 0], ["O", "8e", 0.2222, 0.5686, 0.0316], ["O", "8e", 0.4483, 0.2398, 0.6206], ["Se", "4d", 0.071, 0.8695, 0.25]]}}, "notes_on_the_results": {"notes": ["Through its 6 O and 2 Se, Dy1 shares faces with 2 Dy, edges with 4 Dy and 2 Si, and corners with 6 Dy and 2 Si. Through its 6 O and 3 Se, Dy2 shares faces with 4 Dy, edges with 2 Dy and 2 Si, and corners with 8 Dy and 2 Si. Through its 4 O, Si shares edges with 4 Dy, and corners with 4 Dy.", "The formation energy is relative to hcp Dy (taken without spin, though weak 5d moments would lower that metal by about 20 meV per atom in r²SCAN with 4f frozen), diamond Si, O₂ molecules and trigonal Se.", "The Dy₂Si₂O₇ in the mixture lies 3 meV per atom below a measured form, which is in space group P-1 (COD 2102185).", "The relaxed crystal is itself among the listed phases, one from the Materials Project, and the Materials Project or the COD lists a sample in its space group.", "No moments survive from a start with parallel spins.", "The band gap is direct, at Γ."]}, "run_times": {"relaxation_and_ground_state": ["The learned potential PET-OMat, first guess at the structure, which DFT may not use (32 atoms): 10 s on 4 vCPUs (Intel Xeon).", "Our DFT code, r²SCAN single point (32 atoms, 24 k-points, spin-polarised): 35 s on 4 vCPUs (AMD EPYC).", "Our DFT code, r²SCAN single point (32 atoms, 90 k-points): 15 s on 16 vCPUs (AMD EPYC).", "Our DFT code, r²SCAN relaxation (32 atoms, 24 k-points, 6 steps): 19 s on 16 vCPUs (AMD EPYC).", "Our DFT code, r²SCAN single point with band energies, 2 runs (32 atoms, 24 k-points): 16 s (bands at 18 k-points) and 23 s (bands at 57 k-points) on 16 vCPUs (AMD EPYC).", "Together these used 22 vCPU-minutes."]}}